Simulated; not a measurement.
{"material": "amorphous Si₅₃C₄₇ at 2.259 g/cm³", "nominal_atomic_percent": {"C": 47.0, "Si": 53.0}, "how_its_cells_were_made": "Learned potentials (NEPs) cooled 6 melts of about 100 atoms (starting temperature 3200 to 3600 K) at 29 to 500 K/ps, at the stated density. Of several coolings of each, the amorphous one of lowest energy was annealed by the learned potential PET-MAD. The amorphous ones were 6 from the NEP fitted to PBEsol. VASP, in r²SCAN+rVV10 without spin, then relaxed each glass's atoms at 0 K. Springs hindered gas molecules from forming while it was hot. The density is an input. So fast a quench leaves far more dangling bonds than a real film has, and the composition may really crystallise or unmix.", "cell": "Number 5 of 5. One cell's values scatter about the glass's.", "atoms_in_the_cell": {"C": 47, "Si": 53}, "structure": {"method": "A learned potential's quench, last relaxed in r²SCAN+rVV10 by our DFT code.", "cubic_cell_side_angstrom": 11.47, "positions_angstrom": {"C": [[10.11, 7.09, 0.73], [7.83, 6.71, 3.01], [7.77, 0.43, 2.4], [3.2, 1.25, 1.54], [6.81, 1.97, 7.96], [9.28, 1.38, 0.03], [6.39, 9.37, 3.49], [3.69, 3.48, 3.03], [11.23, 9.66, 0.07], [5.35, 2.96, 0.24], [9.63, 4.19, 3.65], [1.5, 5.41, 2.47], [0.67, 10.97, 8.57], [3.35, 9.66, 3.94], [8.28, 0.85, 10.74], [2.48, 3.89, 11.34], [8.13, 4.71, 0.78], [6.62, 3.66, 2.86], [2.23, 7.06, 5.06], [9.64, 9.32, 2.88], [10.98, 7.1, 4.85], [2.21, 1.07, 4.8], [0.87, 11.16, 2.5], [3.82, 1.65, 9.57], [10.14, 2.41, 8.96], [4.51, 6.59, 3.1], [8.89, 0.06, 7.46], [4.46, 2.03, 6.53], [10.41, 1.32, 4.74], [5.46, 11.32, 0.05], [0.77, 2.56, 2.7], [9.88, 5.63, 9.4], [5.72, 4.58, 5.48], [0.83, 1.34, 10.98], [5.14, 0.78, 3.92], [10.18, 4.17, 6.41], [1.11, 5.89, 7.47], [8.35, 9.21, 5.47], [10.83, 9.99, 6.01], [1.96, 4.01, 5.43], [7.56, 2.04, 5.24], [1.62, 8.03, 2.07], [1.17, 6.41, 10.89], [5.45, 7.67, 5.4], [6.11, 10.79, 6.38], [10.82, 3.98, 0.47], [1.47, 2.64, 7.86]], "Si": [[9.36, 2.79, 5.02], [3.03, 6.55, 1.88], [9.86, 7.65, 8.93], [2.61, 2.37, 6.2], [3.73, 3.05, 1.13], [10.01, 8.83, 4.72], [0.57, 1.11, 3.89], [0.49, 10.98, 10.33], [0.94, 9.85, 7.0], [9.24, 9.7, 7.04], [6.51, 9.27, 5.47], [3.78, 7.86, 4.45], [2.64, 5.63, 6.21], [0.13, 1.28, 8.01], [3.02, 5.77, 11.03], [1.06, 6.9, 3.54], [6.71, 3.73, 1.0], [3.58, 1.61, 3.4], [10.76, 10.5, 1.8], [6.17, 2.95, 6.23], [9.62, 5.36, 11.4], [10.39, 0.35, 6.26], [5.14, 4.56, 3.67], [7.16, 11.45, 0.53], [4.02, 11.03, 1.16], [1.01, 4.82, 0.64], [9.05, 7.69, 2.13], [0.33, 6.36, 9.18], [5.03, 6.05, 6.15], [10.68, 2.4, 10.81], [2.2, 9.79, 2.42], [9.88, 4.14, 8.29], [6.22, 7.47, 3.51], [8.47, 1.33, 8.85], [4.94, 10.49, 3.22], [10.55, 3.2, 2.24], [4.99, 1.45, 10.89], [8.03, 10.21, 3.41], [1.92, 3.89, 3.46], [9.54, 8.7, 11.09], [10.17, 5.4, 4.95], [4.75, 0.29, 5.77], [7.35, 0.6, 6.6], [2.19, 2.45, 9.88], [8.08, 4.89, 2.67], [2.71, 10.77, 5.43], [0.84, 7.43, 6.32], [1.37, 1.23, 1.4], [6.76, 1.74, 3.53], [9.46, 1.07, 1.86], [0.43, 7.82, 0.55], [0.69, 4.12, 6.85], [4.97, 1.78, 8.24]]}}, "density": {"method": "It's an input.", "g_per_cm3": 2.26}, "pressure": {"method": "The static pressure at that density, in r²SCAN+rVV10 by our DFT code.", "known_error": "It was within 1.5 GPa of VASP's in 19 films. It depends on the quench, and isn't a prediction of a deposited film's stress.", "gpa": -8.7}, "thermal_conductivity": {"method": "Calculated by the harmonic theory of Allen and Feldman, in r²SCAN+rVV10 without spin, by our plane-wave PAW DFT code. That relaxed the cell's atoms again at its volume, to 0.003 eV/Å, and found its force constants by perturbation theory, at 500 eV and the k-point (¼, ¼, ¼). They were interpolated to 4×4×4 wavevectors. The long-ranged forces of the Born charges are left out in this cell, where the filled and empty levels at that k-point, which may be a defect's, lie within 0.5 eV, and the levels there are smeared by 0.05 eV. A mode's diffusivity sums its couplings to the others by the heat flux, and we gave that sum's delta function a Gaussian's standard deviation of 1.6 meV, which is four spacings of the lower half of the modes. The modes have Bose–Einstein statistics, and the structure is frozen at every temperature. Anharmonicity, the long free paths of sound waves, any electrons' heat and a film's interfaces are left out.", "known_error": "It failed its check, and can read far too low. For 17 films of silicon nitride, silicon and carbon at room temperature, it gave a median 0.7 of the measured value, and 0.4 to 1.0 for eight in ten. It told them apart no better than one constant does. Hydrogenated silicon came out at a third of the measured value, and a bulk diamond-like carbon at under a tenth. Three carbon films read 0.8 to 1.5 at room temperature, and 0.4 to 0.9 at 100 K.", "cautions": ["Some of these results are doubtful; see the notes after them."], "at_300_k_w_per_m_k": 0.917, "along_x_y_and_z_at_300_k_w_per_m_k": [0.943, 0.955, 0.853], "by_temperature_w_per_m_k": {"100 K": 0.4, "150 K": 0.613, "200 K": 0.757, "250 K": 0.853, "300 K": 0.917, "400 K": 0.994, "500 K": 1.03, "600 K": 1.06}, "notes_on_the_results": {"cautions": ["In this cell, halving or doubling the Gaussian changes the value at 100 K by 16%."]}}, "notes_on_the_results": {"remarks": ["At this density 1 of the 6 melts ended with a large hole, or with no network that runs through the cell in all three directions, and is left out.", "The cells that count have small voids, as 4% of their volume lies over 2.5 Å from any atom."]}, "run_times": ["r²SCAN+rVV10 relaxation, perturbation theory and Allen–Feldman sums in our DFT code (100 atoms): 569 s on 16 vCPUs (AMD EPYC)."]}